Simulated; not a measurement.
{"formula": "ZrSnO4", "space_group": "I-4m2", "property": "Seebeck coefficient against doping and temperature", "of": {"carriers": "electrons"}, "method": {"name": "Boltzmann equation at a constant relaxation time, on HSE06's bands with spin–orbit coupling, as our own script fitted them to its levels and r²SCAN's", "program": "The DFT code and BoltzTraP2 26.3.1", "known_error": "In our only tests with gaps over 1 eV in r²SCAN, on three oxides and TiCoSb, whose gaps reach 2.2 eV, it fell short of all 14 measured coefficients, typically by a third."}, "notes": ["BoltzTraP2 interpolated the bands from 154 k-points that symmetry leaves distinct, and misses further points near the edges by about 3 meV.", "Each mass is that of one parabolic band with as many electrons and the same conductivity or Seebeck coefficient.", "The values without an axis are for grains of all orientations side by side.", "While one sign of carrier conducts, the coefficient depends on how the relaxation time changes with energy, and not on its length. The second set of values has scattering in proportion to the density of states, which in doped crystals missed measurements by more, nearly always falling short, and sometimes had the wrong sign.", "The highest power factor is sought among the dopings of 10¹⁷ to 10²¹ per cm³ that give the coefficient the carriers' own sign, and leave the Fermi level within 0.5 eV of the gap.", "Doping only moves the Fermi level in the static crystal's bands, which is crude at 10²¹ per cm³. Phonon drag and polarons are left out, and whether the crystal can be so doped or so heated isn't calculated.", "The remaining notes are on the crystal's structure and ground state.", "The gap in r²SCAN is typically 20 to 30% too narrow, by our tests."], "caution": "Some of these results are doubtful; see the notes after them.", "structure": {"cell": {"a": 3.969, "c": 10.718}, "sites": [["Zr", "2a", 0, 0, 0], ["Sn", "2c", 0, 0.5, 0.25], ["O", "4e", 0, 0, 0.2027], ["O", "4f", 0, 0.5, 0.0541]], "relaxed_in": "r²SCAN", "starting_structure": "a calculated one from the Alexandria database"}, "values": {"net_doping_per_cm3": [1e+18, 1e+19, 1e+20, 1e+21], "seebeck_coefficient_microvolt_per_K": {"300 K": [-401, -210, -67, null], "600 K": [-491, -296, -123, null], "900 K": [-545, -348, -165, null]}, "seebeck_coefficient_with_scattering_by_density_of_states_microvolt_per_K": {"300 K": [-350, -166, -42, null], "600 K": [-441, -247, -83, null], "900 K": [-492, -296, -117, null]}, "seebeck_coefficient_by_axis_microvolt_per_K": {"a": {"300 K": [-401, -211, -68, null], "600 K": [-492, -297, -124, null], "900 K": [-546, -350, -166, null]}, "c": {"300 K": [-400, -209, -66, null], "600 K": [-489, -294, -121, null], "900 K": [-542, -346, -162, null]}}, "conductivity_over_relaxation_time_1e18_per_ohm_m_s": {"300 K": [0.057, 0.57, 5.4, null], "600 K": [0.055, 0.55, 5.2, null], "900 K": [0.053, 0.52, 5.0, null]}, "conductivity_over_relaxation_time_by_axis_1e18_per_ohm_m_s": {"a": {"300 K": [0.062, 0.61, 5.8, null], "600 K": [0.06, 0.59, 5.7, null], "900 K": [0.057, 0.57, 5.5, null]}, "c": {"300 K": [0.048, 0.47, 4.4, null], "600 K": [0.045, 0.45, 4.2, null], "900 K": [0.043, 0.43, 4.1, null]}}, "fermi_level_above_the_conduction_band_bottom_eV": {"300 K": [-0.05, 0.01, 0.15, null], "600 K": [-0.17, -0.04, 0.14, null], "900 K": [-0.3, -0.12, 0.11, null]}, "conductivity_mass_in_electron_masses": {"300 K": [0.49, 0.5, 0.53, null], "600 K": [0.51, 0.52, 0.54, null], "900 K": [0.54, 0.54, 0.56, null]}, "seebeck_mass_in_electron_masses": {"300 K": [0.49, 0.49, 0.5, null], "600 K": [0.49, 0.49, 0.5, null], "900 K": [0.5, 0.5, 0.51, null]}, "highest_power_factor_over_relaxation_time_1e10_W_per_m_K2_s": {"300 K": 2.9, "600 K": 7.9, "900 K": 14}, "doping_at_that_power_factor_per_cm3": {"300 K": 3e+19, "600 K": 8e+19, "900 K": 1e+20}, "seebeck_coefficient_at_that_power_factor_microvolt_per_K": {"300 K": -130, "600 K": -135, "900 K": -139}, "gap_of_these_bands_eV": 4.95}, "ground_state": {"method": "r²SCAN", "program": "dft", "energy_above_hull_meV_per_atom": 86, "magnetic_order": "none"}, "notes_on_the_results": {"notes": ["The bands are r²SCAN's, corrected by a fit to HSE06's own levels at 80 k-points. Near the edges the fit misses a point that is left out of it by about 8 meV, on average.", "The bands have a gap of 4.95 eV, against a gap of 3.92 eV in r²SCAN with spin–orbit coupling.", "Within 0.3 eV of their bottom, the conduction bands have minima at Γ (one valley). Near the valence band's top the fit misses one of HSE06's own levels by 29 meV.", "A null Seebeck coefficient at one doping is where the Fermi level would lie over 0.5 eV beyond the gap, which wasn't calculated.", "The remaining notes are on the crystal's structure and ground state.", "Another structure of this formula, one from Alexandria in space group Cmmm, lies 44 meV per atom below the crystal."]}, "run_times": {"this_property": ["r²SCAN+SOC single point with band energies, 4 runs (6 atoms, 128 k-points): from 9 s (bands at 16 k-points) to 17 s (bands at 60 k-points) on 4 vCPUs (AMD EPYC), summing to 49 s.", "r²SCAN+SOC single point with band energies (6 atoms, 128 k-points, bands at 107 k-points): 11 s on 16 vCPUs (AMD EPYC).", "Gaussian-process model of a hybrid's correction to the bands, 4 runs: 1 to 3 s each on 4 vCPUs (AMD EPYC), summing to 9 s.", "HSE06+SOC single point with band energies, 3 runs (6 atoms, 75 k-points, light settings): from 37 s to 41 s (both of those: bands at 20 k-points) on 16 vCPUs (AMD EPYC), summing to 1.9 min.", "BoltzTraP2, band interpolation and Boltzmann transport (6 atoms, 14 bands, 154 irreducible k-points): 10 s on 4 vCPUs (AMD EPYC).", "BoltzTraP2, band interpolation and search for valleys (6 atoms, 14 bands, 154 irreducible k-points): 4 s on 4 vCPUs (AMD EPYC).", "Together these used 39 vCPU-minutes."]}}